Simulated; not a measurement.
{"series": "Reduction of Co(III) with 1 × L, at a net charge of +2, to Co(II), with no proton", "what_changes": "the ligand L", "about": "These values are gathered from the members' own records, and the series may have further members that aren't given here. A pair of members is compared in the methods that have both. The methods disagree on it if two put it in opposite orders, each by more than any stated margin, and it's otherwise too close to tell if one is within that margin. Signs are counted likewise. A percentage is null where the mean size is within the margin. Agreement between methods doesn't show that they're right.", "quantities": [{"quantity": "standard potential against the hydrogen electrode, in V, with 12 outer waters", "methods_and_checks": ["Single points in def2-TZVPD and SMD water, with any CCSD(T) in a local approximation (DLPNO) and near its basis limit, on B3LYP-D4's structures and vibrations of the lowest forms that a learned potential proposed, at 25 °C. Any CCSD(T) has ωB97M-V's outer waters. All methods share their arrangements, which scatter by about 6 kJ/mol a solute, so small differences between members may be chance. Against 76 potentials that were measured, or follow from measured constants, ωB97M-V's values with 12 outer waters were 0.20 V off on average (34% of their mean size), with a mean error of +0.12. The other methods' average misses were: PBE0-D3(BJ) 0.19, r²SCAN-D4 0.31, CCSD(T) 0.08 (on 12). Between like-charged cases that differ only in the ion or the ligand, the 104 changes were off by 35% of their measured mean size, and 96% of the 83 of 0.2 V or more had the right sign. Within one oxidation state, the 46 changes were off by 14% of their measured mean size, and 100% of the 35 of 0.2 V or more had the right sign. The check of ωB97M-V, whose marks were 0.3 V, 50% and 85%, was passed."], "members": [{"member": "5-aminotetrazolate", "note": "[Co(CH₂N₅)(H₂O)₅]²⁺ + e⁻ ⇌ [Co(CH₂N₅)(H₂O)₅]⁺. For a cluster of [Co(CH₂N₅)(H₂O)₅]²⁺: Its CH₂N₅ has a spin population of 1.0 in ωB97M-V, and so is largely a radical. The centre's oxidation state is only formal. Its record lists a doubt.", "ωB97M-V": 1.58, "PBE0-D3(BJ)": 1.57, "r²SCAN-D4": 1.42}, {"member": "acetate", "note": "[Co(C₂H₃O₂)(H₂O)₅]²⁺ + e⁻ ⇌ [Co(C₂H₃O₂)(H₂O)₅]⁺.", "ωB97M-V": 1.72, "PBE0-D3(BJ)": 1.93, "r²SCAN-D4": 0.96}, {"member": "acetylacetonate", "note": "[Co(C₅H₇O₂)(H₂O)₄]²⁺ + e⁻ ⇌ [Co(C₅H₇O₂)(H₂O)₄]⁺.", "ωB97M-V": 1.23, "PBE0-D3(BJ)": 1.46, "r²SCAN-D4": 0.49}, {"member": "chloride", "note": "[CoCl(H₂O)₅]²⁺ + e⁻ ⇌ [CoCl(H₂O)₅]⁺.", "ωB97M-V": 1.88, "PBE0-D3(BJ)": 2.09, "r²SCAN-D4": 1.15}, {"member": "fluoride", "note": "[CoF(H₂O)₅]²⁺ + e⁻ ⇌ [CoF(H₂O)₅]⁺.", "ωB97M-V": 1.79, "PBE0-D3(BJ)": 1.98, "r²SCAN-D4": 1.05}, {"member": "glycinate", "note": "[Co(C₂H₄NO₂)(H₂O)₄]²⁺ + e⁻ ⇌ [Co(C₂H₄NO₂)(H₂O)₄]⁺.", "ωB97M-V": 1.15, "PBE0-D3(BJ)": 1.39, "r²SCAN-D4": 0.39}, {"member": "nitrate", "note": "[Co(NO₃)(H₂O)₅]²⁺ + e⁻ ⇌ [Co(NO₃)(H₂O)₅]⁺.", "ωB97M-V": 1.82, "PBE0-D3(BJ)": 2.01, "r²SCAN-D4": 1.01}, {"member": "peroxide", "note": "[Co(HO₂)(H₂O)₅]²⁺ + e⁻ ⇌ [Co(HO₂)(H₂O)₅]⁺. For a cluster of [Co(HO₂)(H₂O)₅]²⁺: Its HO₂ has a spin population of 1.0 in ωB97M-V, and so is largely a radical. The centre's oxidation state is only formal. Its record lists a doubt.", "ωB97M-V": 1.13, "PBE0-D3(BJ)": 1.09, "r²SCAN-D4": 1.11}, {"member": "phosphate", "note": "[Co(H₂PO₄)(H₂O)₅]²⁺ + e⁻ ⇌ [Co(H₂PO₄)(H₂O)₅]⁺. Its record lists a doubt.", "ωB97M-V": 1.79, "PBE0-D3(BJ)": 2.03, "r²SCAN-D4": 1.09}, {"member": "silicate", "note": "[Co(H₃SiO₄)(H₂O)₅]²⁺ + e⁻ ⇌ [Co(H₃SiO₄)(H₂O)₅]⁺.", "ωB97M-V": 1.69, "PBE0-D3(BJ)": 1.92, "r²SCAN-D4": 1.0}], "agreement": {"margin": 0.05, "all methods": {"on_each_member's_sign": {"agree": 10, "disagree": 0}, "on_each_pair's_order": {"agree": 23, "disagree": 12, "too_close_to_tell": 10}}, "PBE0-D3(BJ) against ωB97M-V": {"on_each_member's_sign": {"agree": 10, "disagree": 0}, "on_each_pair's_order": {"agree": 39, "disagree": 0, "too_close_to_tell": 6}, "mean_difference": 0.169, "mean_absolute_difference_as_percent_of_the_mean_size": 11.3, "mean_absolute_difference_in_changes_between_members_as_percent_of_their_mean_size": 30.8}, "r²SCAN-D4 against ωB97M-V": {"on_each_member's_sign": {"agree": 10, "disagree": 0}, "on_each_pair's_order": {"agree": 24, "disagree": 11, "too_close_to_tell": 10}, "mean_difference": -0.611, "mean_absolute_difference_as_percent_of_the_mean_size": 38.7, "mean_absolute_difference_in_changes_between_members_as_percent_of_their_mean_size": 79.1}}}, {"quantity": "standard potential against the hydrogen electrode, in V, with no outer waters", "methods_and_checks": ["Single points in def2-TZVPD and SMD water, with any CCSD(T) in a local approximation (DLPNO) and near its basis limit, on B3LYP-D4's structures and vibrations of the lowest forms that a learned potential proposed, at 25 °C. Each species' form was chosen by ωB97M-V, allowing for outer waters, and so needn't be its lowest without them, or in another method. Against 76 potentials that were measured, or follow from measured constants, ωB97M-V's values with no outer waters were 0.47 V off on average (83% of their mean size), with a mean error of +0.43. The other methods' average misses were: PBE0-D3(BJ) 0.36, r²SCAN-D4 0.27, LC-ωPBE-D3(BJ) 0.44, CCSD(T) 0.29 (on 12). Between like-charged cases that differ only in the ion or the ligand, the 104 changes were off by 29% of their measured mean size, and 99% of the 83 of 0.2 V or more had the right sign. Within one oxidation state, the 46 changes were off by 18% of their measured mean size, and 100% of the 35 of 0.2 V or more had the right sign. The check of ωB97M-V, whose marks were 0.3 V, 50% and 85%, was missed."], "members": [{"member": "5-aminotetrazolate", "note": "[Co(CH₂N₅)(H₂O)₅]²⁺ + e⁻ ⇌ [Co(CH₂N₅)(H₂O)₅]⁺. For [Co(CH₂N₅)(H₂O)₅]²⁺: Its CH₂N₅ has a spin population of 1.0 in ωB97M-V, and so is largely a radical. The centre's oxidation state is only formal. Its record lists a doubt.", "ωB97M-V": 1.62, "PBE0-D3(BJ)": 1.45, "r²SCAN-D4": 1.32, "LC-ωPBE-D3(BJ)": 1.54}, {"member": "acetate", "note": "[Co(C₂H₃O₂)(H₂O)₅]²⁺ + e⁻ ⇌ [Co(C₂H₃O₂)(H₂O)₅]⁺.", "ωB97M-V": 2.32, "PBE0-D3(BJ)": 2.3, "r²SCAN-D4": 1.41, "LC-ωPBE-D3(BJ)": 2.14}, {"member": "acetylacetonate", "note": "[Co(C₅H₇O₂)(H₂O)₄]²⁺ + e⁻ ⇌ [Co(C₅H₇O₂)(H₂O)₄]⁺.", "ωB97M-V": 1.92, "PBE0-D3(BJ)": 1.88, "r²SCAN-D4": 0.98, "LC-ωPBE-D3(BJ)": 1.73}, {"member": "chloride", "note": "[CoCl(H₂O)₅]²⁺ + e⁻ ⇌ [CoCl(H₂O)₅]⁺.", "ωB97M-V": 2.49, "PBE0-D3(BJ)": 2.47, "r²SCAN-D4": 1.63, "LC-ωPBE-D3(BJ)": 2.3}, {"member": "fluoride", "note": "[CoF(H₂O)₅]²⁺ + e⁻ ⇌ [CoF(H₂O)₅]⁺.", "ωB97M-V": 2.37, "PBE0-D3(BJ)": 2.39, "r²SCAN-D4": 1.52, "LC-ωPBE-D3(BJ)": 2.23}, {"member": "glycinate", "note": "[Co(C₂H₄NO₂)(H₂O)₄]²⁺ + e⁻ ⇌ [Co(C₂H₄NO₂)(H₂O)₄]⁺.", "ωB97M-V": 1.87, "PBE0-D3(BJ)": 1.85, "r²SCAN-D4": 0.97, "LC-ωPBE-D3(BJ)": 1.67}, {"member": "nitrate", "note": "[Co(NO₃)(H₂O)₅]²⁺ + e⁻ ⇌ [Co(NO₃)(H₂O)₅]⁺.", "ωB97M-V": 2.69, "PBE0-D3(BJ)": 2.68, "r²SCAN-D4": 1.75, "LC-ωPBE-D3(BJ)": 2.54}, {"member": "peroxide", "note": "[Co(HO₂)(H₂O)₅]²⁺ + e⁻ ⇌ [Co(HO₂)(H₂O)₅]⁺. For [Co(HO₂)(H₂O)₅]²⁺: Its HO₂ has a spin population of 1.0 in ωB97M-V, and so is largely a radical. The centre's oxidation state is only formal. Its record lists a doubt.", "ωB97M-V": 1.18, "PBE0-D3(BJ)": 0.92, "r²SCAN-D4": 0.97, "LC-ωPBE-D3(BJ)": 0.92}, {"member": "phosphate", "note": "[Co(H₂PO₄)(H₂O)₅]²⁺ + e⁻ ⇌ [Co(H₂PO₄)(H₂O)₅]⁺. Its record lists a doubt.", "ωB97M-V": 2.47, "PBE0-D3(BJ)": 2.47, "r²SCAN-D4": 1.6, "LC-ωPBE-D3(BJ)": 2.32}, {"member": "silicate", "note": "[Co(H₃SiO₄)(H₂O)₅]²⁺ + e⁻ ⇌ [Co(H₃SiO₄)(H₂O)₅]⁺.", "ωB97M-V": 2.25, "PBE0-D3(BJ)": 2.23, "r²SCAN-D4": 1.39, "LC-ωPBE-D3(BJ)": 2.07}], "agreement": {"margin": 0.05, "all methods": {"on_each_member's_sign": {"agree": 10, "disagree": 0}, "on_each_pair's_order": {"agree": 37, "disagree": 2, "too_close_to_tell": 6}}, "PBE0-D3(BJ) against ωB97M-V": {"on_each_member's_sign": {"agree": 10, "disagree": 0}, "on_each_pair's_order": {"agree": 42, "disagree": 0, "too_close_to_tell": 3}, "mean_difference": -0.054, "mean_absolute_difference_as_percent_of_the_mean_size": 2.7, "mean_absolute_difference_in_changes_between_members_as_percent_of_their_mean_size": 16.0}, "r²SCAN-D4 against ωB97M-V": {"on_each_member's_sign": {"agree": 10, "disagree": 0}, "on_each_pair's_order": {"agree": 37, "disagree": 2, "too_close_to_tell": 6}, "mean_difference": -0.764, "mean_absolute_difference_as_percent_of_the_mean_size": 36.1, "mean_absolute_difference_in_changes_between_members_as_percent_of_their_mean_size": 47.6}, "LC-ωPBE-D3(BJ) against ωB97M-V": {"on_each_member's_sign": {"agree": 10, "disagree": 0}, "on_each_pair's_order": {"agree": 42, "disagree": 0, "too_close_to_tell": 3}, "mean_difference": -0.172, "mean_absolute_difference_as_percent_of_the_mean_size": 8.1, "mean_absolute_difference_in_changes_between_members_as_percent_of_their_mean_size": 9.8}}}]}